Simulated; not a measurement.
{"formula": "Nd(HSeO3)(SeO3)·2H2O", "space_group": "P2_12_12_1", "property": "Bader charges", "method": {"name": "r²SCAN+rVV10, with Bader's analysis of the density", "program": "our DFT code", "known_error": "In our tests on ten compounds of lanthanides with 4f in the core, our DFT code's charge on the lanthanide was 0.03 to 0.08 e higher than VASP's, and no other element's differed by more."}, "notes": ["Sites are numbered by element in the order of the structure's list, and are given only where an element's atoms differ by 0.05 e or more.", "A Bader charge is not an oxidation state: in a salt it's usually smaller, and in an alloy it also counts how the atoms share the space.", "Our own script averages the atoms' charges, and gives any maximum of the density on a bond between two like atoms of a non-metal or metalloid to those atoms.", "The remaining notes are on the crystal's structure and ground state.", "Nd is calculated as trivalent, with its 4f electrons held in the core, so their moment and levels are left out. Its PAW file is pslibrary's, regenerated with an added f projector that was set by agreement with VASP.", "The gap in r²SCAN+rVV10 is usually too narrow, but the 4f levels that are left out, above all Pr's and Tb's, can really lie inside a wide gap, and make the real one narrower still."], "caution": "The crystal's structure or ground state is in some doubt; see the notes after the results.", "values": {"mean_charges_e": {"Nd": 2.33, "H": 0.63, "Se": 2.09, "O": -1.21}, "charges_of_unlike_sites_e": {"H1": 0.64, "H2": 0.6, "H3": 0.63, "H4": 0.65, "H5": 0.63, "O1": -1.2, "O2": -1.15, "O3": -1.19, "O4": -1.23, "O5": -1.18, "O6": -1.3, "O7": -1.21, "O8": -1.21}, "mean_basin_volumes_Å3": {"Nd": 16.1, "H": 1.9, "Se": 16.2, "O": 16.2}}, "structure": {"cell": {"a": 6.63, "b": 7.076, "c": 16.004}, "sites": [["Nd", "4a", 0.1189, 0.1569, 0.2081], ["H", "4a", 0.0155, 0.4764, 0.0985], ["H", "4a", 0.104, 0.0944, 0.9638], ["H", "4a", 0.0815, 0.2504, 0.8954], ["H", "4a", 0.1164, 0.3313, 0.0341], ["H", "4a", 0.2409, 0.1705, 0.5421], ["Se", "4a", 0.1706, 0.3437, 0.4235], ["Se", "4a", 0.1483, 0.3475, 0.725], ["O", "4a", 0.0249, 0.8388, 0.6976], ["O", "4a", 0.1158, 0.231, 0.5206], ["O", "4a", 0.0548, 0.9557, 0.0821], ["O", "4a", 0.1516, 0.218, 0.9473], ["O", "4a", 0.1453, 0.155, 0.3604], ["O", "4a", 0.1229, 0.3817, 0.0921], ["O", "4a", 0.1952, 0.4779, 0.2616], ["O", "4a", 0.1947, 0.8331, 0.2526]], "relaxed_in": "r²SCAN+rVV10", "starting_structure": "a calculated one from the Materials Project"}, "ground_state": {"method": "r²SCAN+rVV10", "program": "our DFT code", "energy_above_hull_meV_per_atom": 0, "magnetic_order_without_4f_moments": "none"}, "notes_on_the_results": {"notes": ["The remaining notes are on the crystal's structure and ground state.", "The crystal's relaxation moved far from the starting structure."]}, "run_times": {"this_property": ["Our DFT code, r²SCAN+rVV10 single point with Bader charges (64 atoms, 60 k-points): 1.7 min on 16 vCPUs (Intel Xeon)."]}}